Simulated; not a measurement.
{"formula": "Ba2In15Sn2", "space_group": "R-3m", "property": "Bader charges", "method": {"name": "r²SCAN, with Bader's analysis of the density", "program": "our DFT code", "known_error": "In our tests on over 100 crystals, our DFT code's and VASP's mean charges of an element differed by 0.01 e in the median, and by about 0.3 e at most, in perchlorates, where our DFT code's match a calculation with all the electrons."}, "notes": ["Sites are numbered by element in the order of the structure's list, and are given only where an element's atoms differ by 0.05 e or more.", "A Bader charge is not an oxidation state: in a salt it's usually smaller, and in an alloy it also counts how the atoms share the space.", "Our own script averages the atoms' charges, and gives any maximum of the density on a bond between two like atoms of a non-metal or metalloid to those atoms.", "Electrons between the atoms, as in an electride, count as an atom's unless the density has a maximum there.", "The values leave out spin–orbit coupling.", "The remaining notes are on the crystal's structure and ground state.", "r²SCAN puts grey tin, the reference for Sn, about 0.1 eV per atom too far below white tin, the metal (against the real difference in Mehl et al., arXiv:2010.07168). So a metal's formation energy can be about 0.1 eV too high for each Sn atom, as our fit to measured intermetallics also finds, with a wide scatter. That changes its energy above the hull only where elemental Sn is a competing phase."], "structure": {"cell": {"a": 10.598, "c": 16.85}, "sites": [["Ba", "6c", 0, 0, 0.3397], ["In", "9d", 0.5, 0, 0.5], ["In", "18f", 0.2871, 0, 0], ["In", "18h", 0.1616, 0.8384, 0.4734], ["Sn", "6c", 0, 0, 0.1084]], "relaxed_in": "r²SCAN", "starting_structure": "a calculated one from the Alexandria database"}, "values": {"mean_charges_e": {"Ba": 1.27, "In": -0.14, "Sn": -0.2}, "charges_of_unlike_sites_e": {"In1": -0.07, "In2": -0.15, "In3": -0.17}, "mean_basin_volumes_Å3": {"Ba": 30.6, "In": 28.3, "Sn": 30.5}}, "ground_state": {"method": "r²SCAN", "program": "our DFT code", "energy_above_hull_meV_per_atom": 93, "magnetic_order": "none"}, "run_times": {"this_property": ["Our DFT code, r²SCAN single point with Bader charges (19 atoms, 175 k-points): 35 s on 16 vCPUs (Intel Xeon)."]}}